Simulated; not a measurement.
{"formula": "Ge(BF4)2", "space_group": "C2", "property": "spontaneous polarisation and its reversal", "method": {"name": "r²SCAN+rVV10, by the Berry phase along a path from a relaxed non-polar structure, at 0 K", "program": "The DFT code, with our own scripts for that structure, the path, the branch and the barrier", "known_error": "In our tests on 22 ferroelectric phases, the polarisation at 0 K was typically 28% from the one measured at finite temperature and usually too high, by half or more in all five with barriers under 5 meV per atom. At worst it was 6.6 times the measured one in SrBi₂Ta₂O₉ and 3.5 times in Sn₂P₂S₆, or 1.9 and 2.3 times other published values, which we took up only after seeing those misses. No measurement tests the barrier or the field."}, "notes": ["The polarisation is the change from the reference, a non-polar structure halfway to the reversed crystal, on the one branch that the Berry phase follows over 6 points of a path from there to the crystal, which are interpolated and not relaxed. It is the charge that this route carries, and one that moves other atoms, or turns whole molecules, can give another size or the opposite sign.", "The reference was relaxed with its symmetry held, and is given with its own axes, origin and order of sites.", "The shifts of the crystal's sites run from the reference to the crystal, and are measured from the mean of the F atoms.", "The reference is the top of the path. Another route could be easier.", "The ideal field comes from the path's steepest slope of the energy against the polarisation, with the whole crystal turning over at once. Real crystals switch at far lower fields, by moving the walls between domains, if they don't break down first.", "Of six far references that were found, DFT was given only the one that a learned potential, PET-OMat, chose after relaxing each itself. No value here is the potential's.", "References were sought only in the crystal's primitive cell. An antipolar order that needs a larger cell wasn't tried, and could lie far lower, even below the crystal.", "The remaining notes are on the crystal's structure and ground state.", "The gap of a halide in r²SCAN+rVV10 is typically 25 to 35% too narrow, by our tests."], "caution": "Some of these results are doubtful; see the notes after them.", "structure": {"cell": {"a": 9.132, "b": 5.015, "c": 6.019, "beta": 112.21}, "sites": [["Ge", "2a", 0, 0, 0], ["B", "4c", 0.1973, 0.8234, 0.6903], ["F", "4c", 0.1269, 0.3123, 0.1818], ["F", "4c", 0.1367, 0.603, 0.7552], ["F", "4c", 0.1498, 0.0577, 0.7763], ["F", "4c", 0.1666, 0.8443, 0.4509]], "relaxed_in": "r²SCAN+rVV10", "starting_structure": "a guess, made by putting other elements into another crystal's structure, and relaxing or resizing it with learned potentials"}, "values": {"spontaneous_polarisation_μC_per_cm2": 31.8, "switching_barrier_upper_bound_meV_per_atom": 38.7, "polar_well_depth_upper_bound_meV_per_atom": 38.7, "ideal_switching_field_upper_bound_MV_per_cm": 27.1, "its_components_along_the_axes_μC_per_cm2": {"b": 31.9}, "quanta_between_branches_μC_per_cm2": {"b": 63.0}, "shifts_along_the_polarisation_Å": {"Ge": 0.86, "B": -0.03, "F1": -0.09, "F2": -0.01, "F3": 0.02, "F4": 0.08}, "reference_band_gap_eV": 5.7, "reference_energy_above_the_crystal_meV_per_atom": 38.7, "reference_structure": {"space_group": "C2/m", "cell": {"a": 9.253, "b": 5.004, "c": 5.554, "beta": 110.53}, "sites": [["Ge", "2a", 0, 0, 0], ["B", "4i", 0.2027, 0, 0.6899], ["F", "4i", 0.163, 0, 0.4203], ["F", "4i", 0.3619, 0, 0.8051], ["F", "8j", 0.137, 0.2237, 0.7658]]}}, "ground_state": {"method": "r²SCAN+rVV10", "program": "dft", "energy_above_hull_meV_per_atom": 1, "magnetic_order": "none"}, "notes_on_the_results": {"notes": ["The path has a gap at every point that was calculated.", "The search went on to far references, which take a large shear, or a shift of over 1.2 Å for some atom or 0.56 Å as a root mean square. Their paths' values are printed only for comparison, since a real crystal may well not switch by so long a route.", "A far one, in space group P2/m, lies 538 meV per atom above the crystal. Its unrelaxed path's barrier is 538 meV per atom, and it carries 63.3 μC/cm²."]}, "run_times": {"this_property": ["r²SCAN+rVV10 relaxation, 6 runs (11 atoms): from 6 s (90 k-points, 2 steps) to 25 s (80 k-points, 18 steps) on 16 vCPUs (Intel Xeon), summing to 70 s.", "r²SCAN+rVV10 single point with band energies, 2 runs (11 atoms): 8 s (72 k-points, bands at 150 k-points) and 10 s (90 k-points, bands at 252 k-points) on 16 vCPUs (Intel Xeon).", "r²SCAN+rVV10 single point with band energies, 4 runs (11 atoms): from 6 s (72 k-points, bands at 15 k-points) to 17 s (90 k-points, bands at 44 k-points) on 4 vCPUs (Intel Xeon), summing to 41 s.", "r²SCAN+rVV10 single point with Berry-phase polarisation, 7 runs (11 atoms): from 11 s (5×5×5 k-mesh) to 17 s (180 k-points) on 4 vCPUs (Intel Xeon), summing to 99 s.", "r²SCAN+rVV10 single point with Berry-phase polarisation, 9 runs (11 atoms, 180 k-points): 7 to 15 s each on 16 vCPUs (Intel Xeon), summing to 1.7 min.", "The learned potential PET-OMat, screening of polarisation-switching paths (11 atoms, 6 paths): 36 s on 4 vCPUs (AMD EPYC).", "Together these used 62 vCPU-minutes."]}}